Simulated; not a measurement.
{"formula": "MnF2", "space_group": "P4_2/mnm", "property": "a first look at the mean thermal expansion and, from orthorhombic up, each axis's", "method": {"name": "quasi-harmonic phonons in a learned potential, starting from the crystal as relaxed in r²SCAN+U (U = 1.7 eV on Mn)", "program": "the learned potential PET-OMat", "settings": {"potential": "PET-OMat"}, "run_in": "PET-OMat", "by_quantity": ["bulk modulus: PET-OMat, Reuss's bound at 300 K, on a structure that the potential relaxed and DFT didn't", "Grüneisen parameter: PET-OMat, quasi-harmonic to first order, on a structure that the potential relaxed and DFT didn't, at 300 K", "heat capacity: PET-OMat, quasi-harmonic to first order, at constant pressure, on a structure that the potential relaxed and DFT didn't, at 300 K", "linear thermal expansion: PET-OMat, quasi-harmonic to first order, on a structure that the potential relaxed and DFT didn't, at 300 K; a mean over directions"], "in_general": "The potential, not DFT, relaxes the crystal, whose phonons are calculated with it pulled and pushed. Grüneisen's relation gives the expansion, at the volume of 0 K. A potential's phonons can change erratically with strain. Which axis expands most is often wrong. The potential gives the forces and stresses. Our own scripts relax the crystal and take its compliance and force constants by finite differences, phonopy interpolates those, and the scripts sum over the modes.", "caveats": ["This first-order formula was chosen here over the full quasi-harmonic one because it matched measured expansions better, and this crystal may have been among those compared."]}, "caution": "Some of these results are doubtful; see the notes after them.", "values": {"mean_linear_thermal_expansion_at_300_K_by_a_learned_potential_in_10⁻⁶/K": 6.0, "mean_linear_thermal_expansion_from_300_to_1000_K_by_a_learned_potential_in_10⁻⁶/K": null, "mean_Grüneisen_parameter_at_300_K_by_a_learned_potential": 0.52, "thermal_pressure_coefficient_at_300_K_by_a_learned_potential_in_MPa/K": 1.39, "Reuss_bulk_modulus_at_300_K_by_a_learned_potential_in_GPa": "77.5 (and 79.4 at 0 K without vibrations)", "heat_capacity_at_constant_pressure_at_300_K_by_a_learned_potential_in_J/(K·mol_of_atoms)": 22.3, "thermal_expansion_along_a_at_300_K_by_a_learned_potential_in_10⁻⁶/K": -1.3, "thermal_expansion_along_b_at_300_K_by_a_learned_potential_in_10⁻⁶/K": -1.3, "thermal_expansion_along_c_at_300_K_by_a_learned_potential_in_10⁻⁶/K": 20.4}, "structure": {"cell": {"a": 4.887, "c": 3.319}, "sites": [["Mn", "2a", 0, 0, 0], ["F", "4f", 0.3051, 0.3051, 0]], "relaxed_in": "r²SCAN+U (U = 1.7 eV on Mn)", "starting_structure": "a measured one from the Crystallography Open Database"}, "notes_on_the_results": {"notes": ["Thermal expansion, quasi-harmonic to first order, in the learned potential PET-OMat, which learned PBE. The potential itself relaxed the crystal, to 13.81 Å³ per atom, and every value here is for that structure, which DFT didn't relax. The phonons are on a dense mesh, with the crystal pulled and pushed a little. The axes are those of its cell in P4_2/mnm, with a = 4.98 and c = 3.35 Å. The values along them are very unsure: the length of our pulls alone can part two equivalent directions by 10 × 10⁻⁶/K, as it did when hcp Zr was treated as orthorhombic. It leaves out electrons, spins, defects, melting and other changes of phase, and any anharmonicity beyond the modes' shift with strain. PET-OMat learned the oxides and fluorides of Mn with a Hubbard U. PET-OMat takes no spins as input, and learned mostly from parallel ones.", "At 300 K the mean linear coefficient is 6.0 × 10⁻⁶/K: −1.3 across c and 20.4 along c. The mean coefficient is −0.7 at 100 K, 4.0 at 200 K, 6.8 at 400 K, 7.2 at 500 K and 7.6 at 700 K. By 1000 K its length along an axis has changed by over 1.7%, beyond which this first-order theory isn't trusted. At face value, and if the crystal stays solid, it gives an average of 7.4 from 300 to 1000 K, which isn't counted as a result. The modes and the stiffness are kept as at 0 K, so a real crystal's coefficient usually rises further when hot.", "At 300 K the coefficient is the mean Grüneisen parameter, 0.52, times the heat capacity, 2.65 J/(K cm³), over three times the bulk modulus, 77.6 GPa by Reuss's bound, all at the volume that zero-point motion gives at 0 K. The first two multiply to the thermal pressure coefficient, by which the pressure rises at fixed volume: 1.39 MPa/K.", "The lowest third of the modes, at 114 cm⁻¹ on average and with 58% of their kinetic energy on F, have a Grüneisen parameter of −1.09, and add −4.5 × 10⁻⁶/K to the mean coefficient. For the middle third (225 cm⁻¹, 59% on F) those are 1.05 and 4.0, and for the highest (354 cm⁻¹, 83% on F) 1.92 and 6.5.", "Modes with a negative Grüneisen parameter, which stiffen as the crystal swells, take 5.0 × 10⁻⁶/K from the mean coefficient, which is 46% of what the rest adds. They lie at 102 cm⁻¹ on average, with 68% of their kinetic energy on F.", "If the cell were held, the thermal pressure would grow by 1.06 across c and 2.92 along c, in MPa/K. The compliances that turn that into strain, at the volume of 0 K, are S₁₁ + S₁₂ = 9.02, S₁₃ = −3.72 and S₃₃ = 9.70 per TPa.", "Zero-point motion changes the static crystal's volume by +0.76%, and warming to 300 K by a further +0.17%. That takes the bulk modulus from the static crystal's 79.4 GPa to 77.5. The heat capacity at 300 K is 22.2 J/(K·mol of atoms) at constant volume, and 22.3 at constant pressure."], "on_the_method": {"caveats": ["The phonons are on a dense mesh, with the crystal pulled and pushed a little. The axes are those of its cell in P4_2/mnm, with a = 4.98 and c = 3.35 Å. The values along them are very unsure: the length of our pulls alone can part two equivalent directions by 10 × 10⁻⁶/K, as it did when hcp Zr was treated as orthorhombic. It leaves out electrons, spins, defects, melting and other changes of phase, and any anharmonicity beyond the modes' shift with strain."]}}, "run_times": {"this_calculation": ["The learned potential PET-OMat, relaxation (6 atoms): 7 s on 4 vCPUs (Intel Xeon).", "The learned potential PET-OMat, relaxation, and quasi-harmonic phonons in supercells (6-atom unit cell): 64 s on 4 vCPUs (AMD EPYC).", "Together these used 4.7 vCPU-minutes."]}}